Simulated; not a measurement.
{"formula": "BaY2MgO5", "space_group": "Immm", "property": "lattice thermal conductivity", "of": {"temperature_K": 600}, "method": {"name": "the phonons' Boltzmann equation with three-phonon, four-phonon and isotope scattering, and wave-like tunnelling between branches, on forces from r²SCAN", "program": "The DFT code, phono3py 4.13 and FourPhonon 1.3, with our own scripts for the force constants", "known_error": "In our tests near 300 K, some in PBEsol, crystals that were too anharmonic for this method or had imaginary modes came out at 0.3 to 4 times the measured value."}, "notes": ["The crystal is taken as perfectly ordered, and any mixing of its elements on one kind of site, as in a solid solution, would usually lower the conductivity, and greatly if their masses differ widely.", "Wavevectors q are in the reciprocal axes of the conventional cell.", "The remaining notes are on the crystal's structure and ground state.", "The gap in r²SCAN is typically 20 to 30% too narrow, by our tests."], "caution": "Some of these results are doubtful; see the notes after them.", "values": {"conductivity_W_per_m_K": null}, "structure": {"cell": {"a": 3.769, "b": 5.78, "c": 11.361}, "sites": [["Ba", "2a", 0, 0, 0], ["Y", "4j", 0.5, 0, 0.2953], ["Mg", "2c", 0.5, 0.5, 0], ["O", "2d", 0.5, 0, 0.5], ["O", "8l", 0, 0.2398, 0.3514]], "relaxed_in": "r²SCAN", "starting_structure": "a calculated one, made by putting other elements into a structure from the Materials Project or the Crystallography Open Database and relaxing it with the learned potential PET-OMat"}, "ground_state": {"method": "r²SCAN", "program": "dft", "energy_above_hull_meV_per_atom": 21, "magnetic_order": "none"}, "notes_on_the_results": {"notes": ["The conductivity isn't settled, since at 600 K the calculated widths of its phonons are on average 8.8% of their frequencies, and we trust this perturbation theory only up to 8%. The fitted force constants give no imaginary phonon.", "The solution itself came to 2.33 W/(m K), as a mean over directions. That and the figures below may be far off, and count as no values. In our tests, crystals that were too anharmonic mostly came out at 0.4 to 0.9 times their measured conductivities, but CuI at 4 times. The force constants were fitted to the forces in 132 randomly displaced supercells, with Born charges found by perturbation theory with r²SCAN.", "By direction, the solution came to 2.81 W/(m K) along a, 2.24 along b and 1.92 along c.", "The heat capacity is 2.85 MJ/(m³ K). In displacements as large as classical thermal motion's, the cubic forces are 17% of the harmonic ones. The strongest bonds set that figure, which says little of a loosely held atom. Over all the modes, most of which carry little heat, the phonons' widths are on average 8.8% of their frequencies. Four-phonon collisions make 19% of the scattering of those that carry the heat.", "Half of the heat is carried by phonons below 94 cm⁻¹, and nine tenths below 519, in a spectrum that reaches 847 and whose widest gap runs from 618 to 733. Half is carried by free paths of over 2.2 nm, in modes that hold 3.4% of the heat capacity. Half is carried by phonons that are faster than 3.0 km/s, and half by those that live longer than 1.0 ps. These medians follow whichever modes still carry the heat, so more scattering can raise them.", "By frequency, in steps of 100 cm⁻¹ from zero, the shares of the heat are 51, 17, 10, 5, 6, 6 and 1%, with 4% above 700. By branch, counted from the lowest at each wavevector, the first 6 carry 14, 18, 16, 6, 4 and 3%, and the other 21 together 39%.", "These are the 8 modes with the largest shares of the heat on this mesh of 1,170 wavevectors, each with its number of equivalent wavevectors, its frequency, speed and lifetime, and their joint share: branch 3 at q = (0, 0, 1/5), ×2, 38 cm⁻¹, 6.3 km/s, 11 ps, 2.7%; branch 3 at q = (0, 1/9, 0), ×2, 45 cm⁻¹, 6.8 km/s, 8.2 ps, 2.5%; branch 3 at q = (0, 1/9, 1/5), ×4, 54 cm⁻¹, 6.0 km/s, 4.4 ps, 1.8%; branch 3 at q = (1/13, 0, 0), ×2, 45 cm⁻¹, 5.9 km/s, 6.9 ps, 1.8%; branch 2 at q = (0, 1/9, 1/5), ×4, 35 cm⁻¹, 3.8 km/s, 9.8 ps, 1.5%; branch 2 at q = (1/13, 1/9, 1/5), ×8, 45 cm⁻¹, 3.6 km/s, 5.5 ps, 1.4%; branch 2 at q = (1/13, 0, 0), ×2, 31 cm⁻¹, 4.4 km/s, 9.8 ps, 1.4%; branch 2 at q = (0, 1/9, 0), ×2, 21 cm⁻¹, 3.3 km/s, 18 ps, 1.4%. The modes nearest Γ also stand for the longer waves that the mesh misses, so their shares, and those of the lowest frequencies, depend on the mesh. The four-phonon rates are sampled at random, so the lifetime and share of a mode that is scattered mostly that way can be far off.", "It would be 20% higher without four-phonon scattering, the same with one isotope of each element, and 1% lower by relaxation times, which treat every collision as resisting the flow. Tunnelling between modes gives 30% of it, or 0.70 W/(m K), which is left out of the shares of the heat above. Our own correction for the longest sound waves, which phono3py's mesh samples poorly, gives 7% of the conductivity. In grains of 100 nm, whose walls scatter every phonon, it is 2.14 W/(m K), or 92% as much. That includes 0.70 W/(m K) of tunnelling, which was calculated again with the walls' scattering added to the modes' widths. Of the heat in those grains, tunnelling aside, half is carried below 123 cm⁻¹ and nine tenths below 549, and the lowest three branches carry 42%. With tunnelling, the conductivity within such a grain is 2.64 W/(m K) along a, 2.04 along b and 1.75 along c. Tunnelling isn't calculated again for the mean values without four-phonon scattering and with one isotope of each element, but is held at 0.70 W/(m K).", "By the fitted force constants, the lowest optical mode at Γ is 59 cm⁻¹, moving the atoms mostly along a, with 67% of its kinetic energy on Ba and 22% on Y; and the lowest mode of the waves that double the cell, at the zone-boundary point q = (0, 0, 1), is 45 cm⁻¹, moving the atoms mostly along a, with 99% of its kinetic energy on Ba. A mode can be low because its atoms are heavy, so these shares needn't show which atom is held most loosely.", "At 600 K its phonons are strongly damped. Heat then also shifts their frequencies, which is left out, and can change the value by a third or more.", "A separate calculation of its harmonic spectrum, by frozen waves, found no imaginary mode at its own wavevectors."]}, "run_times": {"this_property": ["Drawing of randomly displaced supercells: 1 s on 4 vCPUs (Intel Xeon).", "r²SCAN single point, 134 runs: from 7 s (27 atoms, 2×2×2 k-mesh) to 22 s (45 atoms, 9 k-points) on 4 vCPUs, summing to 30 min.", "r²SCAN single point, 2 runs (45 atoms, 12 k-points): 10 s each on 16 vCPUs (AMD EPYC).", "r²SCAN DFPT permittivity and Born charges with their ground state (9 atoms, 64 k-points, further k-points of its own for the field's response): 20 s on 4 vCPUs (Intel Xeon).", "phono3py and FourPhonon, phonon Boltzmann transport with three-phonon scattering and randomly sampled four-phonon processes, after a fit of force constants to given forces (9 atoms, 1,170 three-phonon q-points): 4.4 min on 16 vCPUs (AMD EPYC).", "Together these used 3.3 vCPU-hours."]}}